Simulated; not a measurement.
{"material": "HfO2 with Si on 6.25% of the cation sites, as a (111) film at -1% biaxial strain", "series": ["Fluorite oxides with 2 Si on cation sites, in a cell of 32 formula units, as a (111) film at -1% strain: the host changes", "HfO2 with 2 Si on cation sites, in a cell of 32 formula units, as a (111) film: the strain changes", "HfO2 with 2 X on cation sites, in a cell of 32 formula units, as a (111) film at -1% strain: the element X changes"], "method": "Plane-wave PAW DFT in our DFT code, with static nuclei, in a neutral periodic cell of 32 formula units, Hf30Si2O64. Structures were searched with the learned potential PET-MAD, which also proposed the steps, and relaxed on r²SCAN+rVV10's forces at the k-point (¼, ¼, ¼). Values in r²SCAN, PBEsol and LDA are each relaxed again in that functional, on its own lattice, and HSE06's are single points on the r²SCAN+rVV10 structures. Energies, gaps and charges are taken on four k-points that include Γ, after a search for lower electronic states, which also tries spin in the main method, and in the others if the gap is narrow. A gap is between the last filled and the first empty level there, a defect's included. The smooth cutoff is centred at 570 eV, or 510 eV in HSE06. The film is a bulk cell with no surfaces, whose plane is held at this strain from the same composition's stress-free polar phase (positive is tensile). It can stretch and shear out of that plane. The polar phase's long axis is a, its polar and spacer layers alternate along b, and its polar axis is c. Space groups are those of the pure oxides. The starting state was tested for a plateau by relaxing its atoms further, towards 0.001 eV/Å, and then its cell if they moved, and any fall of over 0.5 meV per formula unit was kept. The reversed states and any minimum on a route weren't tested so. The cations are in one fixed quasi-random arrangement. Coordinations are Hoppe's effective ones, with their weighted bond lengths. The dopants' and vacancies' sites aren't searched again in the reversed state, so it can differ in energy. Uniform reversal is a climbing elastic band on which the rows of anions along c are held in step, as is the ions' net shift along a and b. The atoms are otherwise free. A barrier is its top over the starting state. That top wasn't tested for a second unstable direction, so a lower way may lie beside it. The polarisation is half the charge that a reversal moves along c, by Berry phases. Those phases, and the images' and the reversed state's energies, are at (¼, ¼, ¼). The steepest slope is the field along c at which the band's own path would run downhill throughout. Nothing is relaxed in a field, so it only estimates the intrinsic coercive field. Real films switch by nuclei and moving walls, at lower fields. The free path holds no atoms, and its barrier depends on the cell's size. It was searched with PET-MAD, on which its way between the saddles rests. The other methods have only the saddle that is highest in the main one.", "known_errors": ["The checks against measurements give mean differences, for r²SCAN+rVV10 unless another method is named. Our marks were set beforehand. A value's is in brackets, and changes between compositions or stresses have to be within 50% of their size, with 80% going the right way.", "The polarisation by the tetragonal route, against spontaneous ones inferred from Y-doped HfO2 films: 12% off on 3 values (mark 20%). This met our marks.", "That polarisation, against √3 times the remanent one of (111) HfO2 films with Ce, Y or Zr: 2.1 times as large on 5 values (mark 20%); the changes are 46% off; 2 of 2 go the right way. This missed our marks. A remanent value counts only the part of a film that is polar and switches.", "The steepest slope of a uniform reversal's energy against its polarisation, on the route where it's least, against the coercive fields along c of (111) HfO2 films with Ce, Y or Zr: 7.7 times as large on 5 values (mark 50%). This missed our marks. Films switch by nuclei and moving walls.", "Barriers have no measured values. Other dopants weren't checked, nor the effects of vacancies or strain.", "VASP's r²SCAN+rVV10 differs by 4% on 22 barriers (of 74 meV per formula unit on average).", "In undoped crystals, on 24 barriers (of 106 meV per formula unit on average), the differences from the RPA are 5% for r²SCAN+rVV10, 7% for r²SCAN, 5% for PBEsol, 9% for LDA and 12% for HSE06.", "The free path is searched twice, the second time harder, and the lower sound one is kept. ", "Our DFT code warns that the Berry phases' mesh is coarse, but 2×2×4 k-points changed 15 polarisations by 0.3% at most.", "Another quasi-random arrangement of the dopants changed 48 uniform barriers by 11% on average, and 37 meV per formula unit at most."], "doubts": ["Some of these results are doubtful; see the notes after them."], "starting_state": {"r²SCAN+rVV10": {"a_b_c_A": [5.257, 4.972, 5.011], "angles_deg": [89.1, 89.1, 89.2], "volume_per_cation_site_A3": 32.73, "by_element": {"Si": {"coordination": 4.8, "bond_A": 1.751, "bader_charge_e": 3.31}, "Hf": {"coordination": 6.4, "bond_A": 2.111, "bader_charge_e": 2.73}, "O": {"coordination": 3.1, "bond_A": 2.068, "bader_charge_e": -1.38}}, "mean_anion_shifts_from_fluorite_A": {"tetragonal_along_a": 0.384, "polar_along_c": 0.204, "antipolar_along_c": 0.234}, "mean_stress_in_the_plane_GPa": -3.3}, "gap_eV": {"r²SCAN+rVV10": 4.83, "HSE06": 6.01}}, "uniform_reversal": {"by the tetragonal structure": {"motion": "The threefold oxygens go back through their fluorite sites, and the same layers end polar.", "barrier_meV_per_formula_unit": {"r²SCAN+rVV10": 28.1, "r²SCAN": 24.0, "PBEsol": 31.2, "LDA": 35.8, "HSE06": 23.3}, "polarisation_uC_per_cm2": {"r²SCAN+rVV10": 40.3, "r²SCAN": 37.4, "PBEsol": 41.5, "LDA": 45.2}, "steepest_slope_as_a_field_there_and_back_MV_per_cm": {"r²SCAN+rVV10": [11.0, 10.8], "r²SCAN": [10.0, 9.8], "PBEsol": [10.1, 10.2], "LDA": [12.5, 12.1]}, "reversed_state's_energy_meV_per_formula_unit": {"r²SCAN+rVV10": 11.4, "r²SCAN": 11.2, "PBEsol": 8.8, "LDA": 8.3}, "r²SCAN+rVV10": {"tetragonal_minimum": "a distorted one, in which only 43% of the Hf and Zr that could have eight bonds keep them", "note": "A structure on the way lies below both polar states, so they're only metastable against it.", "polarisation_normal_to_the_film_uC_per_cm2": 23.9, "anions'_mean_travel_against_the_cations_A": 0.428, "effective_charge_of_an_anion_over_that_travel_e": -1.92, "images": {"charge_switched_uC_per_cm2": [0.0, 5.2, 12.2, 16.3, 22.0, 28.1, 33.1, 41.3, 50.9, 59.0, 66.4, 74.2, 80.6], "energy_meV_per_formula_unit": [0.0, 4.4, 9.7, 5.6, -6.2, -18.7, -24.3, -14.1, 7.1, 22.5, 28.4, 19.0, 11.4], "largest_force_left_eV_per_A": 0.03}}, "top": {"r²SCAN+rVV10": {"a_b_c_A": [5.273, 5.002, 5.012], "angles_deg": [88.7, 88.9, 88.7], "volume_per_cation_site_A3": 33.03, "by_element": {"Si": {"coordination": 4.0, "bond_A": 1.7, "bader_charge_e": 3.3}, "Hf": {"coordination": 6.2, "bond_A": 2.106, "bader_charge_e": 2.73}, "O": {"coordination": 2.9, "bond_A": 2.057, "bader_charge_e": -1.38}}, "mean_anion_shifts_from_fluorite_A": {"tetragonal_along_a": 0.374, "polar_along_c": -0.148, "antipolar_along_c": -0.159}, "mean_stress_in_the_plane_GPa": -2.2}, "gap_eV": {"r²SCAN+rVV10": 4.86, "HSE06": 6.04}}}, "with the layers changing roles": {"motion": "The spacer layers turn polar as the polar ones turn into spacers. Halfway is the Pbcn structure, or the tetragonal one where the antipolar shift vanishes.", "barrier_meV_per_formula_unit": {"r²SCAN+rVV10": 38.7, "r²SCAN": 22.2, "PBEsol": 35.1, "HSE06": 15.1}, "HSE06_along_the_band": {"about": "The r²SCAN+rVV10 top is image 6, where the start is 0. HSE06 was run on each inner image whose r²SCAN+rVV10 energy over the start is positive and exceeds 80% of HSE06's at that top, and its highest counts as its top. Its own path wasn't relaxed.", "energy_by_image_meV_per_formula_unit": {"2": 9.8, "3": 14.8, "4": 15.1, "5": 14.0, "6": 13.3, "7": 14.0, "8": 15.0, "9": 14.7, "10": 9.8}}, "another_way": "In r²SCAN+rVV10 this band keeps an antipolar shift halfway, as the Pbcn structure does. A second band to the same state, begun by the tetragonal structure, has a barrier of 18.8 meV per formula unit. So this route's other values aren't for the lowest way to that state. It's also under the other routes' barriers to reversal.", "polarisation_uC_per_cm2": {"r²SCAN+rVV10": 38.4, "r²SCAN": 36.1, "PBEsol": 39.3, "LDA": 42.2}, "steepest_slope_as_a_field_there_and_back_MV_per_cm": {"r²SCAN+rVV10": [8.9, 8.9], "r²SCAN": [6.9, 6.9], "PBEsol": [8.9, 8.9]}, "reversed_state's_energy_meV_per_formula_unit": {"r²SCAN+rVV10": 0.0, "r²SCAN": 0.0, "PBEsol": 0.0, "LDA": 0.0}, "no_field": "In LDA the band takes another way, or is too irregular for one.", "antipolar_shift_near_halfway_A": {"r²SCAN+rVV10": 0.25, "r²SCAN": 0.27, "PBEsol": 0.26, "LDA": 0.01}, "r²SCAN+rVV10": {"polarisation_normal_to_the_film_uC_per_cm2": 22.8, "anions'_mean_travel_against_the_cations_A": 0.409, "effective_charge_of_an_anion_over_that_travel_e": -1.92, "images": {"charge_switched_uC_per_cm2": [0.0, 7.0, 14.8, 22.0, 28.3, 35.5, 38.6, 41.2, 48.7, 54.9, 62.1, 69.9, 76.9], "energy_meV_per_formula_unit": [0.0, 7.1, 21.0, 32.0, 37.0, 38.8, 39.1, 38.9, 37.0, 32.0, 21.0, 7.1, 0.0], "largest_force_left_eV_per_A": 0.03}}, "top": {"r²SCAN+rVV10": {"a_b_c_A": [5.444, 4.93, 5.08], "angles_deg": [88.8, 86.3, 87.5], "volume_per_cation_site_A3": 33.98, "by_element": {"Si": {"coordination": 4.9, "bond_A": 1.756, "bader_charge_e": 3.31}, "Hf": {"coordination": 5.8, "bond_A": 2.082, "bader_charge_e": 2.73}, "O": {"coordination": 2.8, "bond_A": 2.044, "bader_charge_e": -1.38}}, "mean_anion_shifts_from_fluorite_A": {"tetragonal_along_a": 0.455, "polar_along_c": -0.001, "antipolar_along_c": 0.252}, "mean_stress_in_the_plane_GPa": -2.8}, "gap_eV": {"r²SCAN+rVV10": 5.47, "HSE06": 6.63}}}, "across the cation planes": {"motion": "The threefold oxygens go on through a plane of cations, by the Pbcm structure. That moves charge the opposite way to the other two routes.", "barrier_meV_per_formula_unit": {"r²SCAN+rVV10": 183.5, "r²SCAN": 199.9, "PBEsol": 176.1, "LDA": 156.0, "HSE06": 211.0}, "polarisation_uC_per_cm2": {"r²SCAN+rVV10": 81.7, "r²SCAN": 84.2, "PBEsol": 81.1, "LDA": 80.4}, "steepest_slope_as_a_field_there_and_back_MV_per_cm": {"r²SCAN+rVV10": [20.0, 23.4], "r²SCAN": [21.1, 19.3], "PBEsol": [20.7, 22.5], "LDA": [25.1, 21.1]}, "reversed_state's_energy_meV_per_formula_unit": {"r²SCAN+rVV10": -6.6, "r²SCAN": -4.7, "PBEsol": -6.8, "LDA": -8.0}, "r²SCAN+rVV10": {"polarisation_normal_to_the_film_uC_per_cm2": 48.5, "anions'_mean_travel_against_the_cations_A": 0.818, "effective_charge_of_an_anion_over_that_travel_e": -2.04, "images": {"charge_switched_uC_per_cm2": [0.0, 8.2, 18.9, 31.9, 47.7, 63.8, 80.6, 100.9, 118.5, 134.4, 146.3, 155.8, 163.4], "energy_meV_per_formula_unit": [0.0, 11.6, 37.3, 80.1, 142.1, 174.6, 183.5, 170.2, 134.3, 85.5, 50.3, 6.5, -6.6], "largest_force_left_eV_per_A": 0.04}}, "top": {"r²SCAN+rVV10": {"a_b_c_A": [5.249, 4.916, 4.98], "angles_deg": [90.1, 89.5, 89.9], "volume_per_cation_site_A3": 32.12, "by_element": {"Si": {"coordination": 4.3, "bond_A": 1.73, "bader_charge_e": 3.27}, "Hf": {"coordination": 6.3, "bond_A": 2.116, "bader_charge_e": 2.72}, "O": {"coordination": 2.9, "bond_A": 2.061, "bader_charge_e": -1.38}}, "mean_anion_shifts_from_fluorite_A": {"tetragonal_along_a": 0.385, "polar_along_c": 0.606, "antipolar_along_c": 0.613}, "mean_stress_in_the_plane_GPa": -0.2}, "gap_eV": {"r²SCAN+rVV10": 4.68, "HSE06": 5.75}}}}, "easiest_uniform_route": {"r²SCAN+rVV10": "with the layers changing roles", "note": "r²SCAN+rVV10 counts the second band with the layers changing roles. The other methods have only the first bands."}, "lowest_free_path_found": {"search": "PET-MAD relaxed 14 paths, towards 3 reversed states. The one that was kept, by its r²SCAN+rVV10 top, began as the route with the layers changing roles, taken as a moving front. It has 2 high summits in PET-MAD, of which r²SCAN+rVV10 refined 2. No path began from the second, lower band with the layers changing roles, which might have led to a lower one.", "barrier_meV_per_formula_unit": null}, "changes": {"from": "HfO2 with Si on 6.25% of the cation sites, as a (111) film at 0% biaxial strain", "the barrier to uniform reversal by the tetragonal structure, in meV per formula unit": {"r²SCAN+rVV10": -0.3, "r²SCAN": -0.3, "PBEsol": -2.3, "LDA": -6.7, "HSE06": 0.5, "methods_agree_on_the_sign": "too close to tell"}, "the barrier to uniform reversal with the layers changing roles, in meV per formula unit": {"r²SCAN+rVV10": -1.3, "r²SCAN": 3.4, "PBEsol": -3.4, "HSE06": 2.3, "methods_agree_on_the_sign": "no among these, but there is no value in LDA"}, "the barrier to uniform reversal across the cation planes, in meV per formula unit": {"r²SCAN+rVV10": -11.1, "r²SCAN": -4.5, "PBEsol": -19.2, "LDA": -39.1, "HSE06": -4.0, "methods_agree_on_the_sign": "yes"}, "the polarisation that reverses by the tetragonal structure, in μC/cm²": {"r²SCAN+rVV10": -1.1, "r²SCAN": -0.8, "PBEsol": -1.0, "LDA": -1.7, "methods_agree_on_the_sign": "yes"}, "the polarisation that reverses across the cation planes, in μC/cm²": {"r²SCAN+rVV10": 0.7, "r²SCAN": 1.0, "PBEsol": 0.8, "LDA": 1.3, "methods_agree_on_the_sign": "yes"}}, "r²SCAN+rVV10_structure_at_the_top_by_the_tetragonal_structure": {"cell_A": [[10.545, 0.128, 0.09], [0.11, 10.004, 0.09], [0.11, 0.128, 10.023]], "fractional_positions": {"Si": "0.9974 0.9864 0.0114; 0.2613 0.5068 0.2752", "Hf": "0.9898 0.0097 0.5197; 0.0049 0.2365 0.2521; 0.0114 0.2322 0.7798; 0.9812 0.4914 0.0130; 0.9833 0.5029 0.5178; 0.0022 0.7484 0.2652; 0.0150 0.7411 0.7785; 0.2665 0.0114 0.2768; 0.2579 0.0017 0.7789; 0.2562 0.2649 0.0337; 0.2348 0.2562 0.5203; 0.2572 0.5041 0.7811; 0.2455 0.7434 0.0312; 0.2279 0.7446 0.5182; 0.4866 0.0018 0.0214; 0.4810 0.0038 0.5286; 0.5192 0.2402 0.2821; 0.5010 0.2435 0.7769; 0.4937 0.5114 0.0268; 0.4815 0.4989 0.5192; 0.5152 0.7445 0.2748; 0.5043 0.7397 0.7687; 0.7662 0.9939 0.2739; 0.7610 0.0100 0.7783; 0.7302 0.2474 0.0175; 0.7374 0.2399 0.5280; 0.7648 0.4981 0.2765; 0.7586 0.5094 0.7700; 0.7403 0.7449 0.0238; 0.7398 0.7472 0.5298", "O": "0.1671 0.1399 0.1621; 0.1046 0.1350 0.4024; 0.1412 0.1154 0.6551; 0.0924 0.0850 0.9156; 0.0859 0.3579 0.1071; 0.1782 0.3970 0.3642; 0.0722 0.3499 0.6121; 0.1646 0.3420 0.8614; 0.1678 0.6214 0.1859; 0.0791 0.6486 0.4230; 0.1389 0.6133 0.6611; 0.1108 0.6077 0.9174; 0.0758 0.8637 0.0933; 0.1648 0.8664 0.3576; 0.0731 0.8547 0.6152; 0.1781 0.8351 0.8523; 0.4084 0.1474 0.1454; 0.3573 0.1366 0.4010; 0.3878 0.1397 0.6512; 0.3479 0.1340 0.9019; 0.3237 0.4275 0.1383; 0.4206 0.3852 0.3714; 0.3244 0.3980 0.6224; 0.4054 0.3858 0.8898; 0.4101 0.6629 0.1313; 0.3325 0.6147 0.3804; 0.3868 0.6415 0.6380; 0.3576 0.6340 0.8944; 0.3235 0.9094 0.1091; 0.4174 0.8885 0.3699; 0.3195 0.9007 0.6107; 0.4216 0.8971 0.8626; 0.6593 0.1158 0.1523; 0.6094 0.1058 0.4065; 0.6375 0.1139 0.6568; 0.6015 0.1204 0.9037; 0.5798 0.3586 0.1246; 0.6712 0.3500 0.3710; 0.5729 0.3531 0.6212; 0.6561 0.3672 0.8716; 0.6509 0.6078 0.1431; 0.5992 0.6057 0.3941; 0.6369 0.6135 0.6450; 0.6068 0.6189 0.8947; 0.5860 0.8624 0.1249; 0.6685 0.8509 0.3712; 0.5778 0.8556 0.6204; 0.6693 0.8626 0.8740; 0.9282 0.0881 0.1276; 0.8554 0.1404 0.3852; 0.8916 0.1411 0.6438; 0.8484 0.1512 0.8880; 0.8400 0.3646 0.1262; 0.9276 0.3964 0.3591; 0.8170 0.4034 0.6061; 0.9137 0.3973 0.8547; 0.9032 0.6152 0.1466; 0.8442 0.6380 0.3913; 0.8899 0.6414 0.6464; 0.8582 0.6410 0.8929; 0.8355 0.8607 0.1384; 0.9220 0.8986 0.3696; 0.8255 0.9038 0.6158; 0.9253 0.9059 0.8858"}}, "notes_on_the_results": {"doubts": ["In LDA the band with the layers changing roles settled on another way than in r²SCAN+rVV10, so its top (26.4 meV per formula unit) isn't counted as this route's barrier.", "The structure found as the free path's top lies no higher than an end of its path in r²SCAN+rVV10 (-10.9 meV per formula unit) and HSE06 (-16.4 meV per formula unit), so no barrier is given.", "r²SCAN+rVV10 found no saddle near the free path's top, which was only relaxed across PET-MAD's path, and wasn't relaxed in other functionals.", "The free path's top lies at 0.25 eV a cell in PET-MAD and -0.34 in r²SCAN+rVV10, where an atom has moved 0.87 Å from the path. So the search is a poor guide here, and it wasn't tested that this saddle still joins the two states."]}, "run_times": ["tighter r²SCAN+rVV10 relaxations of the phases in our DFT code, 6 runs (96 atoms): 61 to 135 s each on 8 vCPUs (AMD EPYC, Intel Xeon).", "one route's r²SCAN+rVV10 relaxations and elastic bands in our DFT code, with starts and steps from PET-MAD, 5 runs (96 atoms): 883 to 1,372 s each on 8 vCPUs (Intel Xeon).", "a search for paths with PET-MAD, and its r²SCAN+rVV10 saddles in our DFT code, 2 runs (96 atoms): 1,075 to 1,486 s each on 16 vCPUs (AMD EPYC, Intel Xeon).", "r²SCAN+rVV10 single points in our DFT code, with a search for lower electronic states and Bader charges (96 atoms): 2,528 s on 8 vCPUs (Intel Xeon).", "the phases, bands and saddle relaxed again in r²SCAN, in our DFT code, with steps from PET-MAD (96 atoms): 3,844 s on 8 vCPUs (Intel Xeon).", "tighter r²SCAN relaxations of the phases in our DFT code (96 atoms): 953 s on 8 vCPUs (Intel Xeon).", "r²SCAN single points in our DFT code, with a search for lower electronic states (96 atoms): 1,517 s on 8 vCPUs (Intel Xeon).", "the phases, bands and saddle relaxed again in PBEsol, in our DFT code, with steps from PET-MAD (96 atoms): 3,892 s on 8 vCPUs (Intel Xeon).", "tighter PBEsol relaxations of the phases in our DFT code (96 atoms): 210 s on 8 vCPUs (AMD EPYC).", "PBEsol single points in our DFT code, with a search for lower electronic states (96 atoms): 176 s on 8 vCPUs (Intel Xeon).", "the phases, bands and saddle relaxed again in LDA, in our DFT code, with steps from PET-MAD (96 atoms): 4,233 s on 8 vCPUs (Intel Xeon).", "tighter LDA relaxations of the phases in our DFT code (96 atoms): 681 s on 8 vCPUs (Intel Xeon).", "LDA single points in our DFT code, with a search for lower electronic states (96 atoms): 416 s on 8 vCPUs (Intel Xeon).", "HSE06 single points in our DFT code, with a search for lower electronic states (96 atoms): 3,837 s on 16 vCPUs (Intel Xeon).", "r²SCAN+rVV10 single points in our DFT code, with a search for lower electronic states and Berry phases (96 atoms): 3,092 s on 8 vCPUs (Intel Xeon).", "r²SCAN single points in our DFT code, with a search for lower electronic states and Berry phases (96 atoms): 3,866 s on 8 vCPUs (Intel Xeon).", "PBEsol single points in our DFT code, with a search for lower electronic states and Berry phases (96 atoms): 860 s on 8 vCPUs (Intel Xeon).", "LDA single points in our DFT code, with a search for lower electronic states and Berry phases (96 atoms): 1,204 s on 8 vCPUs (Intel Xeon).", "r²SCAN+rVV10 single points in our DFT code, with a search for lower electronic states (96 atoms): 198 s on 8 vCPUs (AMD EPYC).", "HSE06 single points in our DFT code, with a search for lower electronic states (96 atoms): 78 s on one H100."]}